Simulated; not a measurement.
{"material": "Ia-3 Y₂O₃(110) on Fm-3m TiN(100)", "what": "A dielectric film's permittivity, and the inverse capacitance of its ideal interface, calculated in r²SCAN+rVV10", "check_against_measurements": "The interface capacitance from this method failed its check against measurements, so it is only an ideal, abrupt interface's and shouldn't be taken for a real device's. On six measured capacitors it did worse than guessing, being about 60 m²/F too low for two of amorphous Al₂O₃, for which sapphire stood in, and from 7 too low to 9 too high for the others. The permittivities were far better than guessing, but also missed the bars that were set beforehand: the static one through a few crystals with soft modes, and the electronic one narrowly.", "cell": {"method": "Both lattices are from r²SCAN+rVV10 in VASP, and the electrode is strained to fit the film. This is the pair's smallest fit, whose faces needn't be those that would grow. The learned potential PET-MAD, with D3's dispersion, relaxed 32 placings and chose the endings and how the two lie. r²SCAN+rVV10 in our DFT code then relaxed the stack to 0.01 eV/Å, within any symmetry that it nearly had, and with the electrode's last 3 Å held where that potential left it. The DFT runs have no spin. It wasn't searched for unstable modes, and nothing tests whether the two would react.", "film": {"bulk_lattice_lengths_A": [10.585, 10.585, 10.585], "atoms": 140, "thickness_between_outer_atoms_A": 24.8, "plane_at_the_interface_before_relaxing": "4 O and 3 Y"}, "electrode": {"bulk_lattice_lengths_A": [4.233, 4.233, 4.233], "atoms": 90, "thickness_between_outer_atoms_A": 8.7, "plane_at_the_interface_before_relaxing": "9 Ti and 9 N", "strain_in_the_plane": "+2.1% and −3.7%"}, "shortest_distance_across": "2.12 Å, from the electrode's Ti to the film's O"}, "with_frozen_ions": {"method": "r²SCAN+rVV10, with electrons and then holes drawn in by a charged sheet over the film. The ions are frozen.", "program": "our DFT code", "no_value": "The gate changed the filling of the film's own levels by more than our limit, which is 2% of the added carriers, with both electrons and holes. That says nothing of a real stack's leakage, since this functional's gaps are too narrow and the levels may belong to the film's cut faces."}, "bulk_crystal": {"method": "The dielectric response of the film's bulk crystal in r²SCAN+rVV10, along the film's normal, at 0 K and in a fixed cell", "program": "our DFT code", "known_error": "Against measurements, the electronic value was 5% too high on average (41 crystals). The static one was a median of 5% off (43), but up to 60% too high where a mode is soft, and over three times too high in rutile.", "pressure_at_this_lattice_GPa": -0.1, "static_permittivity": 12.5, "electronic_permittivity": 3.78}, "structure": {"about": "As relaxed above. The first 140 atoms are the film's.", "cell_in_the_plane_A": [[9.167, 0.0], [-3.056, 8.643]], "symbols": "Y O O O Y Y O O O Y O Y O O Y Y O O Y O Y O O O Y Y O O O Y O Y O O Y Y O O Y O Y O O O Y Y O O O Y O Y O O Y Y O O Y O Y O O O Y Y O O O Y O Y O O Y Y O O Y O Y O O O Y Y O O O Y O Y O O Y Y O O Y O Y O O O Y Y O O O Y O Y O O Y Y O O Y O Y O O O Y Y O O O Y O Y O O Y Y O O Y O Ti N Ti N Ti N Ti N Ti N Ti N Ti N Ti N Ti N Ti N Ti N Ti N Ti N Ti N Ti N Ti N Ti N Ti N Ti N Ti N Ti N Ti N Ti N Ti N Ti N Ti N Ti N Ti N Ti N Ti N Ti N Ti N Ti N Ti N Ti N Ti N Ti N Ti N Ti N Ti N Ti N Ti N Ti N Ti N Ti N", "positions_A": "7.85 0.81 41.34; 2.37 3.70 41.38; -0.95 5.15 41.40; 0.88 0.82 41.31; -1.73 7.25 41.15; 4.36 2.95 41.14; 0.38 7.60 41.00; 5.11 7.41 41.06; 5.69 1.21 41.19; 1.20 5.52 40.97; 5.36 4.23 39.78; 1.34 2.29 39.78; 8.16 2.09 39.64; 2.57 6.60 39.49; 1.57 8.61 39.53; 7.62 4.31 39.45; 3.56 2.01 39.37; -2.09 6.49 39.13; 4.75 6.34 39.17; 0.68 4.42 39.12; 4.79 3.08 37.76; 0.49 7.58 37.72; 1.02 1.29 37.74; 5.65 0.95 37.64; 7.85 1.36 37.53; 1.72 5.70 37.55; 5.11 7.80 37.47; 6.95 3.52 37.39; 3.91 5.11 37.38; -1.71 7.73 37.31; 0.86 4.32 36.00; 4.40 0.14 35.95; 3.79 2.39 35.92; 6.85 6.18 35.76; 1.54 2.17 35.70; 4.59 6.48 35.68; 2.34 6.80 35.60; 8.46 1.94 35.44; -1.33 4.20 35.44; 2.20 0.02 35.37; 1.73 5.27 34.05; 5.26 7.84 33.98; 5.26 0.81 33.97; 4.06 5.18 33.89; 4.39 2.96 33.81; -1.72 7.29 33.81; 6.59 3.39 33.73; 2.07 3.06 33.66; -0.47 5.41 33.65; 7.45 1.23 33.57; -0.72 8.56 32.26; 4.39 6.63 32.19; 2.07 6.45 32.18; -0.47 2.31 32.03; -1.52 4.33 31.94; 4.59 0.01 31.95; 6.59 6.35 31.86; 4.06 2.21 31.71; 1.73 2.03 31.70; 6.85 0.10 31.62; -1.32 7.43 30.31; 6.59 3.25 30.24; 4.06 5.59 30.23; -0.47 5.27 30.15; 1.73 5.69 30.07; 7.84 1.37 30.07; 2.07 3.47 30.00; 0.87 7.85 29.92; 0.87 0.81 29.91; 4.39 3.39 29.83; 3.92 8.64 28.52; 7.45 4.47 28.45; -2.32 6.72 28.44; 3.79 1.85 28.29; 4.59 6.49 28.20; 1.54 2.17 28.21; -0.72 2.49 28.12; 2.34 6.26 27.97; 1.73 8.51 27.96; 5.26 4.33 27.88; 7.84 0.95 26.57; 2.20 3.52 26.50; -0.85 5.13 26.49; 1.00 0.86 26.42; -1.72 7.29 26.33; 4.39 2.97 26.33; 0.48 7.71 26.25; 5.13 7.39 26.17; 5.64 1.09 26.17; 1.34 5.55 26.09; 5.39 4.24 24.78; 1.33 2.31 24.71; 8.18 2.12 24.69; 2.59 6.64 24.55; 4.59 0.01 24.46; -1.52 4.32 24.46; 3.53 2.03 24.38; -2.05 6.52 24.22; 4.79 6.35 24.22; 0.74 4.42 24.15; 4.79 3.11 22.83; 0.48 7.58 22.75; 1.00 1.25 22.77; 5.65 0.94 22.67; 7.84 1.35 22.58; 1.74 5.70 22.60; 5.13 7.79 22.51; 6.98 3.52 22.43; 3.93 5.14 22.42; -1.71 7.69 22.33; 0.83 4.33 21.09; 4.39 0.16 20.95; 3.80 2.39 20.96; 6.84 6.16 20.78; 1.54 2.17 20.78; 4.60 6.50 20.72; 2.35 6.83 20.67; 8.44 1.90 20.45; -1.32 4.16 20.50; -0.87 8.64 20.37; 1.78 5.28 19.13; 5.29 7.83 18.89; 5.26 0.85 18.97; 4.09 5.19 18.98; 4.39 3.02 18.80; -1.71 7.25 18.80; 6.64 3.36 18.71; 2.06 3.07 18.82; -0.44 5.41 18.70; 7.46 1.23 18.47; -0.67 8.50 17.36; 4.37 6.66 17.22; 2.15 6.53 17.43; -0.38 2.35 17.00; -1.38 4.31 17.09; 1.54 8.57 17.07; 6.41 5.95 16.76; 3.82 2.42 16.74; 1.74 1.86 17.01; 6.73 0.08 16.64; 3.27 2.78 6.19; 4.80 1.34 6.00; 4.80 1.34 8.19; 3.27 2.78 8.18; 3.27 2.78 10.30; 4.80 1.34 10.30; 4.79 1.33 12.43; 3.29 2.78 12.46; 3.42 2.77 14.61; 4.84 1.29 14.54; 0.21 8.54 6.19; 1.74 7.10 6.00; 1.74 7.10 8.19; 0.21 8.54 8.18; 0.22 8.55 10.30; 1.74 7.10 10.31; 1.75 7.12 12.42; 0.21 8.54 12.38; 0.13 8.52 14.36; 1.71 7.13 14.58; 0.21 5.66 6.19; 1.74 4.22 6.00; 1.74 4.22 8.19; 0.22 5.66 8.18; 0.21 5.66 10.30; 1.74 4.22 10.32; 1.76 4.19 12.46; 0.22 5.66 12.42; 0.24 5.69 14.41; 1.74 4.22 14.66; 6.33 2.78 6.19; 7.85 1.34 6.00; 7.85 1.34 8.19; 6.33 2.78 8.18; 6.33 2.79 10.30; 7.85 1.34 10.29; 7.85 1.33 12.38; 6.33 2.78 12.41; 6.31 2.77 14.39; 7.86 1.35 14.45; 3.27 8.54 6.19; 4.80 7.10 6.00; 4.80 7.10 8.19; 3.27 8.54 8.18; 3.27 8.54 10.29; 4.80 7.10 10.31; 4.80 7.08 12.44; 3.28 8.54 12.42; 3.37 8.58 14.54; 4.78 7.09 14.62; 3.27 5.66 6.19; 4.80 4.22 6.00; 4.80 4.22 8.19; 3.27 5.66 8.18; 3.27 5.66 10.31; 4.80 4.22 10.31; 4.79 4.23 12.44; 3.26 5.66 12.42; 3.19 5.65 14.41; 4.80 4.23 14.59; 0.21 2.78 6.19; 1.74 1.34 6.00; 1.74 1.34 8.19; 0.22 2.78 8.18; 0.22 2.79 10.30; 1.74 1.34 10.32; 1.75 1.38 12.46; 0.20 2.79 12.42; 0.14 2.76 14.47; 1.72 1.35 14.64; -2.84 8.54 6.19; -1.31 7.10 6.00; -1.31 7.10 8.19; -2.84 8.54 8.18; -2.84 8.54 10.30; -1.32 7.10 10.30; -1.33 7.09 12.40; -2.84 8.55 12.40; -2.85 8.53 14.39; -1.31 7.11 14.51; 6.33 5.66 6.19; -1.31 4.22 6.00; -1.31 4.22 8.19; 6.33 5.66 8.18; 6.32 5.66 10.29; -1.32 4.22 10.32; -1.32 4.24 12.47; 6.32 5.66 12.45; 6.33 5.71 14.62; -1.32 4.23 14.67"}, "run_times": ["structure search with the learned potential PET-MAD and D3 (230 atoms): 567 s on 16 vCPUs (AMD EPYC).", "r²SCAN+rVV10 relaxation of the stack in our DFT code (230 atoms): 1,352 s on 32 vCPUs (AMD EPYC).", "r²SCAN+rVV10 gating of the stack with frozen ions in our DFT code, 2 runs (230 atoms): 824 to 888 s each on 32 vCPUs (AMD EPYC).", "r²SCAN+rVV10 dielectric response of the bulk crystal in our DFT code (40 atoms): 96 s on 32 vCPUs (AMD EPYC)."]}